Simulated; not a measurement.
{"formula": "TaCoNiPt", "space_group": "Pmmm", "property": "magnetic ordering temperature, exchange couplings and magnons", "method": {"name": "r²SCAN linear response, with a classical Monte Carlo", "program": "The DFT code and UppASD 6.0.2"}, "notes": ["The spins are turned slightly, with all the electrons free to relax, and the energy is mapped on E = −Σ J e·e over pairs of unit vectors, so a positive J favours parallel spins.", "The Curie–Weiss temperature is much rougher than an ordering temperature, and can have the wrong sign where couplings compete.", "A coupling's neighbours are the number of such pairs that an atom of its first site has, on average.", "The values leave out spin–orbit coupling."], "caution": "Some of these results are doubtful; see the notes after them.", "structure": {"cell": {"a": 3.639, "b": 3.742, "c": 3.877}, "sites": [["Ta", "1a", 0, 0, 0], ["Co", "1f", 0.5, 0.5, 0], ["Ni", "1d", 0.5, 0, 0.5], ["Pt", "1g", 0, 0.5, 0.5]], "relaxed_in": "r²SCAN", "starting_structure": "a calculated one from the Alexandria database"}, "values": {"neel_temperature_K": 136, "mean_field_temperature_K": 189, "curie_weiss_temperature_K": -358, "model_keeps_the_order": true, "magnon_bandwidth_meV": 159, "fastest_magnon_speed_km_per_s": 79, "slowest_magnon_speed_km_per_s": 51, "mean_spins_by_hirshfeld_partitioning_μB": {"Co": 0.88}, "chief_couplings": [{"pair": "Co–Co", "distance_Å": 3.64, "neighbours": 2, "spins": "parallel", "J_meV": -6.2}, {"pair": "Co–Co", "distance_Å": 3.74, "neighbours": 2, "spins": "opposed", "J_meV": -10.8}, {"pair": "Co–Co", "distance_Å": 3.88, "neighbours": 2, "spins": "opposed", "J_meV": -11.5}, {"pair": "Co–Co", "distance_Å": 5.22, "neighbours": 4, "spins": "opposed", "J_meV": -2.8}, {"pair": "Co–Co", "distance_Å": 5.32, "neighbours": 4, "spins": "opposed", "J_meV": -4.3}, {"pair": "Co–Co", "distance_Å": 5.39, "neighbours": 4, "spins": "parallel", "J_meV": -5.2}, {"pair": "Co–Co", "distance_Å": 7.75, "neighbours": 2, "spins": "parallel", "J_meV": 3.1}]}, "ground_state": {"method": "r²SCAN", "program": "dft", "energy_above_hull_meV_per_atom": null, "magnetic_order": "antiferromagnetic"}, "notes_on_the_results": {"notes": ["The state that began with all its spins parallel has lost its moments, and lies 11 meV per spin above this order in r²SCAN, which is far less than parallel spins do in the model. So its spins don't follow the model, and none of these values can be relied on.", "In this calculation it is a metal. The spins of Co are given the atoms' own moments, by Hirshfeld's partitioning, since the DFT code's figure for the moment that turns with each is much smaller, or of the other sign. The magnons depend on that choice, and are rough.", "All of one atom's couplings add up to: Co +48.8 meV. In such a sum each counts as positive where it favours this order. The model fades them out between 12 and 24 Å, and each sum is of the faded ones, though the chief couplings are given whole. In the model, parallel spins lie 71 meV per spin above this order, with the structure held.", "In the model this order is stable against every small turn, so no spiral, canting or other order lies lower.", "Moments this small change their size as they turn, which the model leaves out, so the temperatures may be wrong by a factor of two or more. Couplings that oppose this order cancel 51% of those that favour it. The Monte Carlo's figure is sensitive to errors in that share.", "The magnons are from linear spin-wave theory without anisotropy. The higher magnons would be broadened by the electrons' spin flips. The model holds these small moments at a fixed size, so its magnons may be far off.", "The response is on a k-mesh of 1,000 points, with a smearing of 0.1 eV.", "A metal's distant couplings converge slowly. In our test on 142 metals of up to 16 atoms, by the force theorem, a k-mesh 1.5 times as fine, with the couplings faded out by 36 Å, changed the mean-field temperature by a median 1%. It changed those stiffnesses and magnon speeds that we would give as values by a median 3%, and one in ten by over 14%, and it reversed the order's stability against small turns in 9 of the metals.", "The remaining notes are on the crystal's structure and ground state.", "The energy above the hull isn't given, since it didn't pass our checks.", "DFT often gives a metal weak moments that the real one lacks, so this one's may not be real."]}, "run_times": {"this_property": ["r²SCAN single point (8 atoms, 128 k-points, spin-polarised, light settings): 11 s on 4 vCPUs (AMD EPYC).", "r²SCAN single point with exchange couplings (8 atoms, 1,000 k-points, spin-polarised): 28 min on 8 vCPUs (Intel Xeon).", "UppASD, classical Heisenberg Monte Carlo temperature scan with the model's ground state and spin waves (2 spins and 1,088 couplings per cell, supercells of some thousands of spins): 6.2 min on 2 vCPUs (AMD EPYC).", "Together these used 3.9 vCPU-hours."]}}